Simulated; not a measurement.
{"formula": "Ba2EuRuO6", "space_group": "C2/m", "property": "magnetic ordering temperature, exchange couplings and magnons", "method": {"name": "r²SCAN+U (U = 5.4 eV on Eu) linear response, with a classical Monte Carlo", "program": "The DFT code and UppASD 6.0.2", "known_error": "Our tests had too few crystals with such spins to give its error."}, "notes": ["These values belong to the calculated collinear order, which may well not be the real one, and another order would have others.", "The spins are turned slightly, with all the electrons free to relax, and the energy is mapped on E = −Σ J e·e over pairs of unit vectors, so a positive J favours parallel spins.", "The response is on a k-mesh of 96 points, with 212 empty bands and a smearing of 0.05 eV.", "The Curie–Weiss temperature is much rougher than an ordering temperature, and can have the wrong sign where couplings compete.", "With a U the couplings and magnons may still be too strong. Classical spins order too low, which can hide that in the temperature.", "An element's sites are numbered as they come in the structure.", "The remaining notes are on the crystal's structure and ground state.", "r²SCAN puts Eu's filled 4f levels too high, which narrows the gap of a compound of divalent Eu or closes it, and its volume can be 5% too small. It also binds trivalent Eu too weakly, by about 0.6 eV for each Eu atom beyond its usual error, in our test against measurement.", "Beside the open 4f shell of trivalent Ce, Eu or Yb, the gap in r²SCAN usually opens at the 4f levels, and was 4 to 8 times too narrow in our tests on five oxides.", "r²SCAN can choose the wrong magnetic order, or give one to a crystal that really has none."], "caution": "Some of these results are doubtful; see the notes after them.", "values": {"neel_temperature_K": null}, "structure": {"cell": {"a": 10.295, "b": 5.958, "c": 5.952, "beta": 125.12}, "sites": [["Ba", "4i", 0.25, 0, 0.7492], ["Eu", "2a", 0, 0, 0], ["Ru", "2d", 0, 0.5, 0.5], ["O", "4i", 0.2685, 0, 0.2469], ["O", "8j", 0.0113, 0.2684, 0.2795]], "relaxed_in": "r²SCAN", "starting_structure": "a guess, made by putting other elements into another crystal's structure, and relaxing or resizing it with learned potentials"}, "ground_state": {"method": "r²SCAN", "program": "dft", "energy_above_hull_meV_per_atom": 0, "magnetic_order": "antiferromagnetic"}, "notes_on_the_results": {"notes": ["None of the figures below is given as a value, since its Eu has the moment of the trivalent ion, whose real orbital moment cancels its spin, so that the real crystal may lack the model's spins on Eu.", "In this calculation it is an insulator. Its spins are Eu 5.99 and Ru 2.89 μB, with what they induce around them. The moment on O2 (0.12 μB) counts as induced, and not as a spin.", "The chief couplings in meV, each with the first atom's number of such neighbours and how their spins lie: Eu–Ru −3.30 (4 at 4.21 Å, opposed), −1.39 (2 at 4.21 Å, parallel); Ru–Ru −6.88 to −4.87 (12 at 5.95 Å, 67% opposed), +0.21 (2 at 8.42 Å, parallel), +0.13 (4 at 8.42 Å, parallel).", "All of one atom's couplings add up to: Eu +9.82, Ru +23.6 meV. In such a sum each counts as positive where it favours this order. The model fades them out between 7 and 14 Å, and each sum is of the faded ones, though the chief couplings are given whole. In the model, parallel spins lie 33 meV per spin above this order, with the structure held.", "Cooled in UppASD, the model ends in a spiral or canted state, 0.43 meV per spin below this order. That gain is 4.9% of the cooled state's energy. In that state the Ru–Ru pairs at 5.95 Å that are parallel in this order have a mean cosine of −0.21, and the Ru–Ru pairs at 5.95 Å that are opposed in this order have a mean cosine of −0.40.", "In a classical Monte Carlo (UppASD) the cooled state orders at 43 K, against 108 K in mean field. That state isn't the collinear order that was calculated. Couplings from small turns may not hold so far from the calculated order, so they suggest only that turning some spins would lower it. The Curie–Weiss temperature is −98 K for these classical spins.", "In our tests this response put near neighbours' couplings up to about 4 meV too far in favour of the order that it started from. With couplings as weak as these, that can decide whether the order is stable, and raise its temperature and its magnons' energies and speeds.", "With the same couplings, quantum spins that all had one S would have mean-field and Curie–Weiss temperatures (S + 1)/S times as large as these classical ones. But the model's moments differ in size, and if the real spins do too, no such factor holds.", "The remaining notes are on the crystal's structure and ground state.", "Its Eu has a moment of about 6 μB, which marks it as trivalent, or nearly so. The real trivalent ion has no moment in its ground state, since its orbital moment, which is left out here, cancels its spin. r²SCAN also puts its one empty majority-spin 4f level at or just above the Fermi level, which closes any real gap or makes it far too narrow.", "The ground state leaves out spin–orbit coupling, which is strong on Ru, and can change or remove the moments, and with them the order and any gap."]}, "run_times": {"this_property": ["r²SCAN+U single point (20 atoms, 60 k-points, spin-polarised, light settings): 23 s on 16 vCPUs (Intel Xeon).", "r²SCAN+U single point with exchange couplings (20 atoms, 96 k-points, spin-polarised): 17 min on 16 vCPUs (Intel Xeon).", "UppASD, classical Heisenberg Monte Carlo temperature scan with the model's ground state (4 spins and 340 couplings per cell, supercells of some thousands of spins): 23 s on 16 vCPUs (Intel Xeon).", "Together these used 4.8 vCPU-hours."]}}